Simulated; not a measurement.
{"formula": "Ta2MoCr", "space_group": "P4/mmm", "property": "Bader charges", "method": {"name": "r²SCAN, with Bader's analysis of the density", "program": "our DFT code", "known_error": "In our tests on over 100 crystals, our DFT code's and VASP's mean charges of an element differed by 0.01 e in the median, and by about 0.3 e at most, in perchlorates, where our DFT code's match a calculation with all the electrons."}, "notes": ["A Bader charge is not an oxidation state: in a salt it's usually smaller, and in an alloy it also counts how the atoms share the space.", "Our own script averages the atoms' charges, and gives any maximum of the density on a bond between two like atoms of a non-metal or metalloid to those atoms.", "Electrons between the atoms, as in an electride, count as an atom's unless the density has a maximum there.", "The values leave out spin–orbit coupling.", "The remaining notes are on the crystal's structure and ground state.", "r²SCAN puts the magnetic metals Cr, Fe and Co too low in energy beside many of their compounds, so one that has been made can seem unstable, most of all where that element is among its competing phases.", "r²SCAN can give a metal moments that are too large, or that the real one lacks, and can choose the wrong order."], "structure": {"cell": {"a": 3.16, "c": 6.324}, "sites": [["Ta", "2g", 0, 0, 0.2561], ["Mo", "1c", 0.5, 0.5, 0], ["Cr", "1d", 0.5, 0.5, 0.5]], "relaxed_in": "r²SCAN", "starting_structure": "a calculated one from the Alexandria database"}, "values": {"mean_charges_e": {"Ta": 0.44, "Mo": -0.62, "Cr": -0.25}, "mean_basin_volumes_Å3": {"Ta": 16.0, "Mo": 17.5, "Cr": 13.7}}, "ground_state": {"method": "r²SCAN", "program": "our DFT code", "energy_above_hull_meV_per_atom": 85, "magnetic_order": "antiferromagnetic"}, "run_times": {"this_property": ["Our DFT code, r²SCAN single point with Bader charges (8 atoms, 1,734 k-points, spin-polarised): 66 s on 16 vCPUs (Intel Xeon)."]}}